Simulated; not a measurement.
{"formula": "BaCu4As2", "space_group": "R-3m", "property": "Seebeck coefficient against doping and temperature", "of": {"carriers": "holes"}, "method": {"name": "Boltzmann equation at a constant relaxation time, on HSE06's bands with spin–orbit coupling, as our own script fitted them to its levels and r²SCAN's", "program": "The DFT code and BoltzTraP2 26.3.1", "known_error": "In our tests on five undoped semimetals at 300 K, it had the wrong sign in two, and missed the measured coefficients by 8 to 79 μV/K, while it gave another, Fe₂VAl, a false gap of about 1 eV. In later tests with the DFT code on ScAs and WSi₂, whose bands overlap by over 1 eV, it had the right signs, and missed their small coefficients by up to 7 μV/K. Our only test on a doped crystal whose bands overlap by over 0.1 eV in r²SCAN was Cu₃SbSe₄, which is really a semiconductor, and there it missed measured coefficients by up to 370 μV/K."}, "notes": ["Each mass is that of one parabolic band with as many holes and the same conductivity or Seebeck coefficient. Those are of the holes alone, and count the undoped crystal's own among them.", "The values without an axis are for grains of all orientations side by side.", "While one sign of carrier conducts, the coefficient depends on how the relaxation time changes with energy, and not on its length. The second set of values has scattering in proportion to the density of states, which in doped crystals missed measurements by more, nearly always falling short, and sometimes had the wrong sign. Among undoped semimetals it had the measured sign in CoSi, NbP, NbAs, TaAs and ScAs, but on r²SCAN's bands not in Fe₂VAl.", "Doping only moves the Fermi level in the static crystal's bands, which is crude at 10²¹ per cm³. Phonon drag and polarons are left out, and whether the crystal can be so doped or so heated isn't calculated.", "The remaining notes are on the crystal's structure and ground state.", "A real form can lie above another if it is made at high pressure or temperature. DFT can also misrank two forms, as r²SCAN puts rutile above anatase, and hcp Co above bcc."], "caution": "Some of these results are doubtful; see the notes after them.", "values": {"seebeck_coefficient_microvolt_per_K": null}, "structure": {"cell": {"a": 4.189, "c": 24.705}, "sites": [["Ba", "3a", 0, 0, 0], ["Cu", "6c", 0, 0, 0.1445], ["Cu", "6c", 0, 0, 0.4442], ["As", "6c", 0, 0, 0.2428]], "relaxed_in": "r²SCAN", "starting_structure": "a measured one from the Crystallography Open Database"}, "ground_state": {"method": "r²SCAN", "program": "dft", "energy_above_hull_meV_per_atom": 47, "magnetic_order": "none"}, "notes_on_the_results": {"notes": ["The fit to HSE06's levels misses by more than our check allows. So the figures are only a guide, and aren't counted as this crystal's values.", "The bands are r²SCAN's, corrected by a fit to HSE06's own levels at 62 k-points. Near the edges the fit misses a point that is left out of it by about 32 meV, on average.", "The bands have an overlap of 0.86 eV, against an overlap of 0.96 eV in r²SCAN with spin–orbit coupling. A narrow gap or an overlap can change much with the method, and these results with it. HSE06 was made self-consistent on a thin k-mesh, which can widen a narrow gap by about 0.05 eV.", "Within 0.3 eV of their top, the valence bands have maxima at a point near k = (0, 0, 0.22) (2 valleys) and at a point near k = (0, 0, 0.19) (2 valleys, 0.09 eV lower). Here k is in the reciprocal axes of the conventional cell. Near the valence band's top the fit misses one of HSE06's own levels by 83 meV, so a valley there may be only the fit's, and the holes' masses and coefficients may be well off. Valleys with a barrier of under 15 meV between them count as one.", "BoltzTraP2 interpolated the bands from 789 k-points that symmetry leaves distinct, and misses further points in and around the overlap by about 4 meV.", "If the real crystal has a gap, even HSE06 may leave it too narrow or closed, since the structure was relaxed without one, which can move the bonds that set it.", "The undoped crystal's own electrons and holes change the coefficient by 10 μV/K or more up to 10²¹ per cm³ at 300 K, up to 10²¹ at 600 K and up to 10²¹ at 900 K, and the second set's often at heavier doping and lower temperature too. Those values, of which some even have their sign reversed, hang on the overlap, and on giving electrons and holes the same relaxation time.", "The undoped values hang on the overlap, and the coefficient above all on the assumption that electrons and holes have the same relaxation time. At 300 and 600 K the two sets disagree even in its sign, so the bands alone don't settle it.", "The highest power factor is sought among the dopings of 10¹⁷ to 10²¹ per cm³ that give the coefficient the carriers' own sign, and leave the Fermi level within 0.5 eV of the overlap. At 900 K it is still rising at one of those limits. At 300 and 600 K there is no such doping. At 900 K its coefficient is under 100 μV/K in size, so the carriers' own conduction of heat would leave a poor thermoelectric.", "The remaining notes are on the crystal's structure and ground state.", "Another structure of this formula, one from Alexandria in space group Cmmm, lies 29 meV per atom below the crystal."]}, "run_times": {"this_property": ["r²SCAN+SOC single point with band energies, 12 runs (7 atoms, 400 k-points): from 12 s (bands at 8 k-points) to 30 s (bands at 125 k-points) on 16 vCPUs (AMD EPYC), summing to 4.5 min.", "Gaussian-process model of a hybrid's correction to the bands, 5 runs: 2 s each on 4 vCPUs (Intel Xeon), summing to 10 s.", "HSE06+SOC single point with band energies, 4 runs (7 atoms, 32 k-points, light settings): from 78 s to 94 s (both of those: bands at 12 k-points) on 16 vCPUs (AMD EPYC), summing to 5.8 min.", "BoltzTraP2, band interpolation and Boltzmann transport (7 atoms, 8 bands, 789 irreducible k-points): 33 s on 4 vCPUs (Intel Xeon).", "BoltzTraP2, band interpolation and search for valleys (7 atoms, 8 bands, 789 irreducible k-points): 31 s on 4 vCPUs (Intel Xeon).", "Together these used 2.8 vCPU-hours."]}}